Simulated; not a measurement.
{"formula": "Nb5V2Mo4", "space_group": "C2/m", "property": "orbital make-up of the electronic states", "method": {"name": "r²SCAN, with Löwdin's projections of the states", "program": "our DFT code", "known_error": "In our tests on 61 crystals, our DFT code and VASP agreed within 0.05 eV on a centre and 1 point on a share nine times in ten, but another choice of orbitals often changes a share by 10 to 60% of itself, and typically moves a centre by 0.1 eV, or by 0.3 for an early metal's d and 0.7 for a metal's p."}, "notes": ["Our DFT code projects the states on free atoms' orbitals, made orthogonal by Löwdin's method, and our own script averages over energy, so counts and shares are approximate.", "A shell's centre is the mean energy of the middle 80% of its filled states, over all its element's atoms, and its marks are the means around their 10% and 90% points. Its count includes its share of the bonds, so a formally empty shell has one too.", "Energies are from the Fermi level, and states are counted down to −17 eV. A shell may have gaps between its marks, so its centre is a mean and needn't be a level. Weight in a distant band can pull a mark far out, and the centre too.", "Densities of states are of both spins, and are converged to about 5%, except beside narrow peaks and in dips. Those at the Fermi level are averaged over about 0.1 eV, so beside a steep edge they take in its tail.", "The rest of the states lies in shells that aren't named, such as most elements' outer s, or in no orbital, as between the atoms. Most metals' empty p shells aren't projected on, so their neighbours' counts and shares take in part of that weight."], "values": {"filled_shells": {"Nb 4d": {"electrons_per_atom": 4.3, "centre_eV": -1.91, "lower_mark_eV": -3.7, "upper_mark_eV": -0.4}, "V 3d": {"electrons_per_atom": 3.8, "centre_eV": -1.38, "lower_mark_eV": -3.2, "upper_mark_eV": -0.3}, "Mo 4d": {"electrons_per_atom": 5.3, "centre_eV": -2.15, "lower_mark_eV": -3.8, "upper_mark_eV": -0.6}}, "states_at_the_fermi_level_per_eV_per_atom": 0.85, "mean_states_per_eV_per_atom_in_ranges_from_the_fermi_level": {"−1.5 to 0 eV": 1.32, "−0.3 to 0 eV": 1.14, "0 to 0.3 eV": 0.69, "0 to 1.5 eV": 0.59}, "shares_at_the_fermi_level_percent": {"Nb 4d": 39, "V 3d": 23, "Mo 4d": 22, "the rest": 16}, "states_at_the_fermi_level_per_eV_per_atom_of_its_element": {"Nb 4d": 0.73, "V 3d": 1.1, "Mo 4d": 0.51}}, "structure": {"cell": {"a": 16.444, "b": 3.177, "c": 7.04, "beta": 104.16}, "sites": [["Nb", "2a", 0, 0, 0], ["Nb", "4i", 0.2763, 0, 0.3609], ["Nb", "4i", 0.3645, 0, 0.819], ["V", "4i", 0.0856, 0, 0.4591], ["Mo", "4i", 0.1804, 0, 0.9058], ["Mo", "4i", 0.4551, 0, 0.2817]], "relaxed_in": "r²SCAN", "starting_structure": "a calculated one from the Alexandria database"}, "ground_state": {"method": "r²SCAN", "program": "our DFT code", "energy_above_hull_meV_per_atom": 70, "magnetic_order": "none"}, "notes_on_the_results": {"notes": ["Within 1.5 eV of the Fermi level the density of states, per eV and atom and averaged over about 0.1 eV, is highest (1.55) at −0.55 eV. Within 1.5 eV of the Fermi level it is lowest (0.49) at +0.90 eV."]}, "run_times": {"this_property": ["Our DFT code, r²SCAN single point with density of states (11 atoms, 605 k-points, 4,410-point k-mesh for the density of states): 2.1 min on 16 vCPUs (Intel Xeon)."]}}